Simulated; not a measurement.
{"formula": "YAgSn", "space_group": "P6_3mc", "property": "relaxed structure and formation energy", "method": {"name": "r²SCAN", "program": "dft", "known_error": "On alloys and other crystals with few anions or none in our tests, it missed measured formation enthalpies by 0.05 eV per atom and volumes by 1.5% on average."}, "notes": ["A learned potential took the relaxation's first steps, and DFT finished it. No distortion of lower symmetry was looked for, except any that an order of spins or orbitals brings, so the crystal may be unstable against one.", "The values with spin–orbit coupling rest on a further run, with no atom moved. All the others leave it out.", "The hull is built from a list of measured and predicted phases of these elements, in the same method. Most of those were relaxed by a learned potential and then loosely by DFT, which in a few left the potential's cell as it was.", "In our tests the cohesive energies of 22 transition metals missed by 0.4 eV per atom on average, and a compound carries its elements' errors in proportion.", "The states at the Fermi level are averaged over about 0.1 eV.", "The formation energy is relative to hcp Y (ferromagnetic in r²SCAN, unlike the real metal; the moments lower it by about 40 meV per atom), fcc Ag and grey Sn.", "r²SCAN puts grey tin, the reference for Sn, about 0.1 eV per atom too far below white tin, the metal (against the real difference in Mehl et al., arXiv:2010.07168). So a metal's formation energy can be about 0.1 eV too high for each Sn atom, as our fit to measured intermetallics also finds, with a wide scatter. That changes its energy above the hull only where elemental Sn is a competing phase."], "caution": "Some of these results are doubtful; see the notes after them.", "structure": {"cell": {"a": 4.705, "c": 7.446}, "sites": [["Y", "2a", 0, 0, 0], ["Ag", "2b", "1/3", "2/3", 0.186], ["Sn", "2b", "1/3", "2/3", 0.7809]], "relaxed_in": "r²SCAN", "before_relaxation": {"source": "a calculated one from the Materials Project", "space_group": "P6_3mc", "cell": {"a": 4.708, "c": 7.446}, "sites": [["Y", "2a", 0, 0, 0], ["Ag", "2b", "1/3", "2/3", 0.1858], ["Sn", "2b", "1/3", "2/3", 0.7809]]}}, "values": {"formation_energy_eV_per_atom": -0.666, "energy_above_hull_meV_per_atom": 0, "cohesive_energy_eV_per_atom": 4.08, "band_gap_eV": 0.0, "states_at_fermi_level_per_eV_per_atom": 0.13, "unenhanced_sommerfeld_coefficient_mJ_per_K2_per_mol_of_atoms": 0.29, "density_g_per_cm3": 7.34, "volume_Å3_per_atom": 23.79, "magnetic_order": "none", "formation_energy_with_spin_orbit_eV_per_atom": -0.668, "band_gap_with_spin_orbit_eV": 0.0, "states_at_fermi_level_with_spin_orbit_per_eV_per_atom": 0.12, "dimensions_of_bonding": 3, "is_polar": true, "nearest_neighbours_Å": {"Ag–Sn": 2.81, "Y–Ag": 3.05}, "neighbours": {"Y": "6 Ag (3 at 3.05 and 3 at 3.58 Å), 6 Sn (3 at 3.17 and 3 at 3.43 Å) and 2 Y at 3.72 Å", "Ag": "4 Sn (3 at 2.81 and 1 at 3.02 Å) and 6 Y (3 at 3.05 and 3 at 3.58 Å)", "Sn": "4 Ag (3 at 2.81 and 1 at 3.02 Å) and 6 Y (3 at 3.17 and 3 at 3.43 Å)"}, "lowest_mixture_of_other_formulas": [{"formula": "Y3Ag4Sn4", "space_group": "Immm", "share_of_atoms": 0.621, "formation_energy_eV_per_atom": -0.544, "structure_is_by_analogy": true}, {"formula": "Y5Sn4", "space_group": "Pnma", "share_of_atoms": 0.242, "formation_energy_eV_per_atom": -0.891, "structure_is_from": "the Materials Project"}, {"formula": "Y14Ag51", "space_group": "P-6", "share_of_atoms": 0.137, "formation_energy_eV_per_atom": -0.239, "structure_is_from": "the Materials Project"}], "energy_above_that_mixture_meV_per_atom": -80}, "notes_on_the_results": {"notes": ["Learned potentials relaxed some other structures of this formula and put them higher, and DFT didn't calculate them, so one may still be lower. The nearest is in space group P-62m, and is estimated to lie about 25 meV per atom higher.", "The relaxed crystal is itself among the listed phases, one from the Materials Project, and the Materials Project or the COD lists a sample in its space group.", "No lower state came from starting with parallel spins.", "Its electrons could fill whole bands, but these overlap the next by at least 0.75 eV."]}, "run_times": {"relaxation_and_ground_state": ["r²SCAN single point, 5 runs (6 atoms): from 12 s (320 k-points, light settings) to 23 s (847 k-points) on 4 vCPUs, summing to 90 s.", "r²SCAN relaxation (6 atoms, 320 k-points, 4 steps): 18 s on 4 vCPUs (AMD EPYC 9R45).", "r²SCAN single point with band energies (6 atoms, 486 k-points, bands at 138 k-points): 23 s on 4 vCPUs (Intel Xeon 6975P-C).", "r²SCAN single point with density of states (6 atoms, 144 k-points, 1,152-point k-mesh for the density of states): 12 s on 4 vCPUs (Intel Xeon 6975P-C).", "r²SCAN+SOC single point with density of states (6 atoms, 144 k-points, 1,152-point k-mesh for the density of states): 74 s on 4 vCPUs (Intel Xeon 6975P-C).", "Together these used 14 vCPU-minutes."]}}